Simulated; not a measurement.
{"material": "amorphous SiO₂/largely crystalline HfO₂ with an oxide layer of 75% Ti and 25% Tb", "family": "dipole layers between amorphous silica and largely crystalline hafnia", "design": {"dopant": "Tb", "codopant": "Ti", "share": 75}, "added_cations_1e14_per_cm2": {"Tb": 1.81, "Ti": 5.44}, "method": "Learned potentials made this structure. NEP89 quenched the two films, and PET-MAD relaxed them, and then, with every mass set to 25 u, melted the middle of the stack at 5000 K, held it at 3200 K for 4.5 ps, cooled it to 1400 K in 9 ps and then to 100 K, and relaxed it. r²SCAN in our DFT code at 500 eV (PAW, Γ point, dipole correction) then relaxed it for up to 12 steps, towards 0.12 eV/Å. Atoms tagged 0 stayed where the potentials put them, and those tagged 2 moved as one body. The undoped stacks' and crystalline oxides' values were calculated beforehand in our DFT code, with the same PAW files. A threshold shift is the vacuum step of a blank, which is the same stack with a layer of HfO₂, less this stack's. The learned potential is poor for open 4f shells, so it melted Y in place of Tb, and only the DFT relaxation tells the two apart. There Tb is trivalent, with its 4f electrons held in the core, so their levels are left out of the gap.", "check_against_measurements": "This method missed its check: for six elements, differences between mean shifts were 0.32 V off, where 0.25 was allowed and predicting no change gives 0.44. That supports a large change's direction, and not its size. The other quantities are unchecked. No measured shift was compared for Tb. Measured with Ti alone, in other stacks: about +0.25 V for 1 nm of its oxide (Maeng et al., Applied Physics Letters 96, 082905, 2010).", "limits": "There is no silicon channel, gate metal or fixed charge, and the layer was put at the interface by hand. The potentials have no explicit long-range electrostatics. PET-MAD's energies favour large dipoles more than r²SCAN's do, so it probably exaggerates differences between layers. The slab's free faces can set its gap. The melt's height is fixed by an assumed volume for each oxide, which the added thickness mostly repeats.", "note": "This is one small glass. Its step scatters from glass to glass by 0.6 to 1.2 V, depending on the layer, so only the mean of many is a prediction. A state's shares are as our DFT code divides it among the atoms, and another division would give other shares.", "caution": "Some of these results are doubtful; see the notes after them.", "zero_of_the_shifts": "The blank only adds HfO₂ to HfO₂, which should shift nothing, yet its vacuum step lies 0.26 ± 0.05 V from that of the stack with no layer, for an unknown cause. So the zero of these shifts is unsure by about that much, and those from the blank were mostly more negative than the measured ones. This layer's mean shift is negative from the blank and positive from the stack with no layer, so the calculation doesn't show which way it moves a threshold.", "threshold_shift_of_all_cells_V": {"mean": -0.127, "standard_error": 0.06, "cells": 128, "mean_from_the_stack_with_no_layer": 0.138}, "r2SCAN": {"vacuum_step_hafnia_less_silica_eV": -0.893, "slab_gap_eV": 2.912, "highest_filled_state_shares": {"Si": 0.0, "O": 0.96, "Hf": 0.04, "Ti": 0.0, "Tb": 0.0}, "lowest_empty_state_shares": {"Si": 0.02, "O": 0.21, "Hf": 0.0, "Ti": 0.76, "Tb": 0.0}, "threshold_shift_V": -1.02, "largest_force_left_eV_per_angstrom": 0.104, "dopants": {"Tb": {"effective_coordination_number": 4.94, "oxygen_bond_angstrom": 2.241, "share_of_its_oxygens_on_Si": 0.1, "share_of_its_oxygens_on_Hf": 0.6}, "Ti": {"effective_coordination_number": 4.51, "oxygen_bond_angstrom": 1.891, "share_of_its_oxygens_on_Si": 0.29, "share_of_its_oxygens_on_Hf": 0.62}}, "Si_O_Si_bridges": 44, "oxygens_on_one_Si": 9, "O_O_bonds": 0}, "structure_from_the_learned_potentials": {"cell_angstrom": [10.5, 10.5, 29.0], "elements": "Si Si O O O O Si Si O Si Si Si O O Si O O O O O Si Si Si O Si Si O O Si Si O Si O O O O O Si Si O O O O O O O O O O O Si O Si O O O Si O O O Si O O O O O O O O Si Si O O O O O O O O Hf Hf O Hf Hf O O Hf O O Hf Hf O O O Hf O O O O O O O Hf O O Hf Hf Hf Hf O O Hf Hf O O O Hf Hf O O O O O O Hf O O Hf Hf O O O O Hf O O Hf O O O Hf O Hf O O Ti O O O O O O Ti Ti O O O Ti O O O Tb Ti Ti Tb O O", "tags": "01010001011101111101010101100000111011110001101110110101101000011001101012222211222222211221121212121111111222211221222111212212121221111122111111111111111111111111111", "positions_angstrom": [[0.085, 1.847, 6.297], [0.924, 7.962, 9.245], [5.733, 1.923, 8.96], [1.48, 2.903, 11.442], [9.48, 2.924, 5.666], [9.494, 8.159, 6.237], [8.336, 3.964, 6.293], [10.101, 8.468, 11.809], [6.788, 7.422, 6.008], [3.093, 2.826, 11.557], [6.837, 1.58, 10.082], [4.493, 1.913, 13.974], [6.843, 3.628, 5.718], [3.617, 4.258, 12.231], [4.9, 7.863, 11.275], [3.628, 1.686, 12.534], [6.264, 7.1, 11.717], [9.94, 9.911, 12.537], [8.656, 5.58, 6.189], [9.184, 10.421, 15.112], [0.212, 9.227, 6.588], [0.815, 4.235, 10.757], [4.4, 2.756, 8.565], [10.446, 5.112, 11.794], [8.275, 7.118, 6.669], [8.778, 6.894, 9.687], [0.893, 8.51, 10.792], [4.267, 8.167, 5.226], [3.259, 9.254, 5.976], [3.869, 7.798, 8.344], [1.657, 8.867, 5.865], [5.261, 3.991, 5.98], [8.502, 1.649, 13.162], [7.887, 5.657, 10.263], [10.192, 7.385, 13.049], [4.216, 2.88, 5.354], [4.948, 9.22, 12.154], [6.195, 10.236, 12.324], [6.601, 5.565, 11.269], [5.162, 5.196, 10.468], [1.594, 2.156, 5.748], [10.28, 0.24, 6.101], [2.362, 7.375, 8.772], [4.776, 8.088, 9.667], [9.649, 0.443, 17.56], [8.092, 7.309, 8.29], [8.366, 1.675, 9.531], [3.655, 2.883, 10.012], [6.626, 2.653, 11.277], [3.715, 9.208, 7.547], [0.146, 5.803, 13.244], [8.849, 8.06, 10.833], [5.203, 6.975, 5.905], [7.03, 4.684, 12.582], [8.313, 3.641, 7.874], [7.472, 9.667, 13.175], [8.81, 0.077, 13.501], [0.012, 2.103, 7.899], [10.356, 6.708, 9.238], [4.516, 6.73, 7.345], [3.172, 1.799, 6.025], [5.078, 5.465, 5.28], [3.427, 1.845, 7.636], [2.172, 5.123, 10.297], [10.191, 3.734, 9.721], [3.462, 0.288, 5.469], [4.916, 3.97, 7.592], [5.798, 1.035, 13.219], [6.647, 0.139, 10.81], [9.313, 2.744, 8.767], [3.611, 5.404, 11.073], [0.502, 9.185, 8.207], [6.747, 5.049, 17.158], [4.234, 4.324, 21.961], [1.758, 2.569, 23.719], [4.567, 6.074, 23.773], [9.817, 2.566, 23.774], [1.758, 6.071, 23.72], [3.997, 8.657, 17.289], [2.479, 2.513, 16.135], [3.124, 9.57, 22.246], [7.007, 9.572, 23.718], [5.712, 7.82, 23.348], [0.46, 4.316, 23.348], [4.234, 0.822, 21.962], [1.706, 7.821, 21.76], [0.459, 7.817, 23.347], [3.278, 6.05, 20.244], [7.245, 7.854, 17.18], [0.463, 0.817, 23.349], [8.375, 9.57, 22.246], [5.636, 3.558, 19.623], [9.444, 4.299, 18.251], [9.487, 0.818, 21.961], [4.555, 0.019, 17.008], [6.957, 7.817, 21.76], [8.505, 2.936, 15.828], [1.758, 9.569, 23.719], [2.312, 0.761, 17.449], [7.008, 6.072, 23.72], [4.038, 1.049, 15.317], [3.432, 3.196, 14.469], [7.485, 4.332, 18.985], [3.036, 6.781, 15.657], [3.05, 2.586, 20.139], [0.322, 7.92, 19.885], [0.427, 4.149, 19.745], [3.123, 6.073, 22.246], [5.709, 0.82, 23.348], [4.566, 9.57, 23.773], [7.004, 2.569, 23.718], [3.862, 7.81, 19.339], [7.9, 1.197, 16.717], [9.817, 6.068, 23.771], [1.707, 4.32, 21.763], [5.666, 8.533, 19.43], [8.374, 2.567, 22.247], [8.374, 6.068, 22.246], [4.564, 2.573, 23.774], [8.662, 9.442, 20.232], [8.171, 2.591, 20.077], [3.624, 6.918, 11.667], [9.484, 4.316, 21.962], [1.742, 4.412, 15.767], [3.124, 2.572, 22.246], [6.956, 0.819, 21.762], [4.64, 0.803, 18.813], [5.709, 4.321, 23.349], [10.059, 4.152, 16.222], [6.954, 4.321, 21.763], [0.062, 6.02, 20.251], [1.707, 0.822, 21.761], [9.485, 7.819, 21.959], [7.528, 8.003, 19.236], [1.834, 7.604, 18.557], [7.746, 6.1, 19.872], [6.254, 1.577, 19.679], [0.161, 6.462, 16.439], [4.235, 7.822, 21.959], [9.817, 9.567, 23.773], [2.177, 0.832, 19.553], [0.499, 2.432, 16.632], [3.788, 4.381, 19.15], [3.048, 9.559, 20.143], [4.501, 6.1, 18.209], [0.613, 0.393, 16.177], [0.877, 9.004, 16.204], [7.582, 0.471, 18.717], [4.135, 3.404, 17.186], [0.521, 10.036, 19.628], [1.868, 4.326, 18.505], [6.373, 0.011, 16.26], [2.983, 5.124, 14.649], [7.106, 2.855, 13.004], [9.513, 7.947, 18.399], [5.884, 2.875, 14.528], [0.322, 2.016, 19.662], [5.725, 3.824, 16.262], [4.95, 5.201, 15.231], [6.672, 2.538, 17.638], [1.485, 1.053, 14.875], [5.318, 6.945, 16.504], [1.671, 7.405, 16.708], [9.504, 0.623, 19.438], [9.211, 8.159, 16.315], [9.81, 5.036, 14.377], [1.757, 5.793, 13.499]]}, "structure_after_r2SCAN": {"cell_angstrom": [10.5, 10.5, 29.0], "elements": "Si Si O O O O Si Si O Si Si Si O O Si O O O O O Si Si Si O Si Si O O Si Si O Si O O O O O Si Si O O O O O O O O O O O Si O Si O O O Si O O O Si O O O O O O O O Si Si O O O O O O O O Hf Hf O Hf Hf O O Hf O O Hf Hf O O O Hf O O O O O O O Hf O O Hf Hf Hf Hf O O Hf Hf O O O Hf Hf O O O O O O Hf O O Hf Hf O O O O Hf O O Hf O O O Hf O Hf O O Ti O O O O O O Ti Ti O O O Ti O O O Tb Ti Ti Tb O O", "tags": "01010001011101111101010101100000111011110001101110110101101000011001101012222211222222211221121212121111111222211221222111212212121221111122111111111111111111111111111", "positions_angstrom": [[0.085, 1.847, 6.297], [0.924, 7.962, 9.228], [5.733, 1.923, 8.96], [1.424, 3.036, 11.457], [9.48, 2.924, 5.666], [9.494, 8.159, 6.237], [8.336, 3.964, 6.293], [10.073, 8.56, 11.728], [6.788, 7.422, 6.008], [3.037, 2.904, 11.496], [6.827, 1.641, 10.099], [4.379, 1.983, 13.868], [6.843, 3.628, 5.718], [3.614, 4.314, 12.16], [4.883, 7.912, 11.258], [3.573, 1.722, 12.417], [6.257, 7.163, 11.687], [9.886, 10.032, 12.374], [8.656, 5.58, 6.189], [9.085, 10.547, 14.941], [0.212, 9.227, 6.588], [0.774, 4.339, 10.705], [4.4, 2.756, 8.565], [10.332, 5.268, 11.634], [8.275, 7.118, 6.669], [8.786, 6.893, 9.671], [0.893, 8.531, 10.762], [4.267, 8.167, 5.226], [3.259, 9.254, 5.976], [3.869, 7.798, 8.344], [1.657, 8.867, 5.865], [5.261, 3.991, 5.98], [8.436, 1.73, 12.981], [7.866, 5.678, 10.241], [10.116, 7.525, 13.001], [4.216, 2.88, 5.354], [4.901, 9.258, 12.154], [6.128, 10.302, 12.298], [6.571, 5.627, 11.228], [5.141, 5.276, 10.414], [1.594, 2.156, 5.748], [10.28, 0.24, 6.101], [2.362, 7.375, 8.772], [4.771, 8.127, 9.654], [9.412, 0.659, 17.348], [8.092, 7.309, 8.29], [8.365, 1.704, 9.565], [3.601, 2.938, 9.961], [6.572, 2.746, 11.252], [3.715, 9.208, 7.547], [0.036, 5.928, 13.101], [8.837, 8.106, 10.761], [5.203, 6.975, 5.905], [6.973, 4.78, 12.567], [8.313, 3.641, 7.874], [7.426, 9.725, 13.103], [8.751, 0.178, 13.335], [0.012, 2.103, 7.899], [10.36, 6.708, 9.207], [4.516, 6.73, 7.345], [3.172, 1.799, 6.025], [5.078, 5.465, 5.28], [3.427, 1.845, 7.636], [2.15, 5.194, 10.26], [10.192, 3.768, 9.669], [3.462, 0.288, 5.469], [4.916, 3.97, 7.592], [5.721, 1.086, 13.195], [6.595, 0.198, 10.797], [9.313, 2.744, 8.767], [3.592, 5.47, 11.025], [0.502, 9.185, 8.207], [6.51, 5.254, 16.917], [3.939, 4.58, 21.693], [1.463, 2.825, 23.451], [4.272, 6.33, 23.505], [9.522, 2.822, 23.505], [1.463, 6.327, 23.452], [3.692, 8.794, 17.01], [2.273, 2.629, 15.936], [2.829, 9.826, 21.978], [6.712, 9.828, 23.449], [5.417, 8.076, 23.079], [0.165, 4.572, 23.08], [3.939, 1.078, 21.694], [1.412, 8.077, 21.492], [0.164, 8.073, 23.079], [3.01, 6.292, 19.982], [7.044, 7.994, 16.917], [0.168, 1.073, 23.081], [8.08, 9.826, 21.978], [5.375, 3.8, 19.36], [9.194, 4.498, 18.0], [9.192, 1.074, 21.693], [4.381, 0.124, 16.861], [6.662, 8.073, 21.492], [8.3, 3.098, 15.54], [1.463, 9.825, 23.451], [2.075, 0.913, 17.253], [6.713, 6.328, 23.452], [3.861, 1.144, 15.197], [3.298, 3.266, 14.311], [7.237, 4.581, 18.744], [2.828, 6.87, 15.432], [2.746, 2.837, 19.87], [0.119, 8.132, 19.618], [0.196, 4.388, 19.5], [2.828, 6.329, 21.978], [5.414, 1.076, 23.08], [4.271, 9.826, 23.505], [6.71, 2.825, 23.45], [3.634, 8.031, 19.078], [7.667, 1.384, 16.497], [9.522, 6.324, 23.503], [1.412, 4.576, 21.495], [5.419, 8.851, 19.041], [8.078, 2.823, 21.979], [8.079, 6.324, 21.978], [4.269, 2.829, 23.506], [8.324, 9.706, 19.971], [7.889, 2.852, 19.827], [3.618, 6.965, 11.656], [9.189, 4.572, 21.694], [1.536, 4.51, 15.505], [2.829, 2.828, 21.978], [6.662, 1.075, 21.494], [4.388, 1.051, 18.593], [5.414, 4.577, 23.081], [9.88, 4.293, 16.019], [6.659, 4.577, 21.495], [-0.236, 6.25, 19.987], [1.412, 1.078, 21.493], [9.19, 8.075, 21.691], [7.284, 8.243, 18.949], [1.618, 7.807, 18.32], [7.475, 6.348, 19.624], [5.981, 1.834, 19.449], [-0.008, 6.605, 16.248], [3.94, 8.078, 21.691], [9.522, 9.823, 23.504], [1.89, 1.054, 19.319], [0.287, 2.564, 16.405], [3.532, 4.624, 18.901], [2.776, 9.781, 19.87], [4.306, 6.322, 17.984], [0.394, 0.536, 15.959], [0.68, 9.149, 15.988], [7.332, 0.752, 18.482], [3.882, 3.626, 16.985], [0.229, 10.256, 19.432], [1.604, 4.606, 18.239], [6.187, 0.139, 16.081], [2.839, 5.213, 14.452], [7.056, 2.97, 12.988], [9.275, 8.216, 18.16], [5.73, 2.979, 14.4], [0.038, 2.26, 19.408], [5.487, 3.996, 16.082], [4.765, 5.346, 14.961], [6.426, 2.75, 17.376], [1.316, 1.172, 14.67], [5.112, 7.129, 16.209], [1.497, 7.571, 16.473], [9.228, 0.86, 19.209], [9.017, 8.268, 16.034], [9.648, 5.176, 14.191], [1.647, 5.865, 13.262]]}, "notes_on_the_results": {"known_limit": "Where our DFT code holds a lanthanide's 4f shell in the core, it uses pslibrary's PAW files with an added f projector. That projector was set by agreement with VASP, so a repeat in VASP isn't wholly independent. "}, "run_times": ["melt and quench of 2 cells with the learned potential PET-MAD, 64 runs (167 atoms): 2,082 to 5,155 s each on 4 vCPUs (AMD EPYC, Intel Xeon).", "r²SCAN relaxation in our DFT code, 128 runs (167 atoms): 120 to 1,335 s each on 16 vCPUs (AMD EPYC, Intel Xeon).", "HSE06 single point in our DFT code, 4 runs (167 atoms): 457 to 1,070 s each on 16 vCPUs (AMD EPYC, Intel Xeon)."]}